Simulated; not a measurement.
{"molecule": "OsF5", "what": "How osmium pentafluoride ionises, takes up an electron and breaks into ions, in the gas", "formula": "F5Os", "about": "Each species is calculated as one molecule in vacuum, in its lowest form found. Molecules are chosen to fill series, and some have never been made.", "series": ["The ions of MF5, in the gas", "The ions of OsFₙ, in the gas", "Ions by the loss of F from MF5, in the gas", "Ions by the loss of F from OsFₙ, in the gas"], "method": {"program": "PySCF 2.15.1, with density fitting. Our own code converges most of its orbitals, by direct minimisation, moves the atoms, and does some of its sums in a faster order.", "structures": "Relaxed in ωB97X-D3(BJ) and def2-TZVP (def2-SVP on C and H past 12 atoms), with core potentials beyond Kr, and with diffuse s and p functions for an anion. Differences of its forces gave the harmonic vibrations. Hirshfeld's charges and spins rest on spherical, spin-restricted Hartree–Fock atoms in their ground configurations, with fractional fillings.", "search": "A neutral's shapes, conformers and spins were searched with the learned potential OrbMol-v2, and then with DFT. Each ion was relaxed in its likely spins, first in def2-SVP, from the neutral's structure, from forms that the potential proposed and, with up to 8 atoms, from stretched and bent ones. It's the lowest form that any start reached, even if its bonds changed. Other isomers weren't searched for, and may lie lower.", "energies": "Differences of single points on those structures, with all electrons and scalar relativity (X2C), in x2c-TZVPPall with diffuse s, p and d functions (on H, x2c-TZVPall with a diffuse s). Each electronic state is the lowest found in ωB97X-D3(BJ), and the other methods start from it. Open shells are unrestricted, and so is a singlet where that was found to lower it. The main method is ωB97M-V, whose VV10 term is added after convergence, and B2GP-PLYP is a double hybrid. Each species has the spin that is lowest in ωB97M-V, unless all three other functionals put another lower. PBE0, and r²SCAN more so, tend to spread a hole or an extra electron too widely, which makes such ions too stable. An anion counts only if it holds its electron, in ωB97M-V and at its own structure, since the energy of one that doesn't depends on the basis.", "CCSD(T)": "On BHandHLYP's determinant of the same state, in x2c-QZVPPall with diffuse s to f functions (on H, x2c-TZVPPall with diffuse s and p). The empty orbitals are cut to the natural ones with fillings over about 10⁻⁴, and MP2 adds the rest. The valence is correlated, with the outer core of groups 1 to 12 and the filled d shell of groups 13 and 14. It isn't extrapolated to a complete basis.", "shared_terms": "Every method's value includes the same spin–orbit shift, from two-component X2C with Boettger's screening, in a split-valence basis, with 30% exact and 70% non-collinear Slater exchange, whose spin part is scaled where a transition metal's spin would otherwise change. In tests that scaling itself lowered a state by up to 0.14 eV (2% of an ionisation energy), and which states had it isn't recorded. The shift can also miss much of a degenerate level's lowering, which matters most in small radicals of heavy metals. Adiabatic values and thresholds are for 0 K, with the same unscaled zero-point energies. Vertical ones have none. An affinity is positive where the anion lies below the neutral."}, "checks_against_measurements": ["On 24 measured vertical ionisation energies of transition metals' compounds (d⁰ and d¹⁰ halides and oxides, metallocenes and two carbonyls), ωB97M-V is off by a mean of 0.22 eV (2.3%), which passes the limit of 5% that was set beforehand, as do its trends. It had no case like this one, so this counts as unchecked.", "On 23 measured adiabatic ionisation energies of transition metals' compounds (small oxides, carbonyls, Cp compounds and three monofluorides), ωB97M-V is off by a mean of 0.22 eV (2.9%), which passes the limit of 5% that was set beforehand, as do its trends. It had no case like this one, so this counts as unchecked.", "On 36 measured adiabatic electron affinities of transition metals' compounds (mostly oxides and carbonyls, with only two halides), ωB97M-V is off by a mean of 0.20 eV (9.8%), which passes the limit of 12% that was set beforehand, as do its trends. It had no case like this one, so this counts as unchecked.", "On 14 measured vertical detachment energies (two thirds of them of metal halides' closed-shell anions), ωB97M-V is off by a mean of 0.13 eV (2.7%), but that is too few to judge. It gave no value for 1 more. Its mean signed error is -2.0%, and its largest is 0.22 eV. Its differences between related molecules are 17% off, and 5 of the 5 that are clearly not zero have the right sign. The other methods' mean errors are PBE0-D3(BJ) 11.1% on 14, r²SCAN-D4 15.0% on 14, B2GP-PLYP-D3(BJ) 5.4% on 14, CCSD(T) 1.2% on 14.", "On 16 measured thresholds of dissociative ionisation (of halomethanes, three hydrides and three carbonyls), ωB97M-V is off by a mean of 0.25 eV (2.1%), which passes the limit of 3% that was set beforehand, as do its trends. It had no case like this one, so this counts as unchecked.", "Vertical affinities and the other thresholds have no check of their own."], "check_of_the_search": "120 of these molecules, of up to 25 atoms, were drawn at random and calculated again from other starts, with twice the search. Of 63 main-group ones, 59 kept their ionisation energies and adiabatic affinity within 0.05 eV (about 0.5% of an ionisation energy), and in 1 a value changed by over 0.2 eV or only one search found the ion. Of 57 with a transition metal, 54 kept their ionisation energies and adiabatic affinity within 0.05 eV (about 0.5% of an ionisation energy), and in none a value changed by over 0.2 eV or only one search found the ion.", "check_in_a_second_code": "Psi4 1.11 repeated ωB97M-V's single points for 56 small molecules drawn at random, from its own first guess and with no search for the electronic state. Of 99 adiabatic ionisation energies and affinities, 88 agree within 0.02 eV (about 0.2% of an ionisation energy, or 1% of an affinity), and 9 differ by over 0.1 eV. In 8 of those Psi4's total energies are the higher, as they would be if it stopped in a higher state. The median difference is 0.3 meV. ", "doubts": ["Some of these results are doubtful; see the notes after them."], "ionisation": {"vertical_ionisation_energy": {"eV": {"ωB97M-V": 12.02, "PBE0-D3(BJ)": 11.77, "r²SCAN-D4": 11.19, "B2GP-PLYP-D3(BJ)": 11.56, "CCSD(T)": 11.83}, "agreement": "They agree on its sign, and span 0.83 eV (7% of ωB97M-V's).", "of_which_eV": {"spin–orbit": -0.1}}, "adiabatic_ionisation_energy": {"eV": {"ωB97M-V": 11.3, "PBE0-D3(BJ)": 11.09, "r²SCAN-D4": 10.73, "B2GP-PLYP-D3(BJ)": 11.07, "CCSD(T)": 11.29}, "agreement": "They agree on its sign, and span 0.57 eV (5% of ωB97M-V's).", "of_which_eV": {"zero-point": 0.04, "spin–orbit": -0.01}}, "the_ion's_relaxation_from_the_neutral's_structure_in_ωB97M-V_eV": -0.85, "the_orbital_that_is_emptied_in_ωB97M-V": {"percent_on": {"Os 5d": 56, "F 2p": 42}, "rms_radius_Å": 1.4, "without_that_electron_it_is_a": "triplet"}}, "attachment": {"vertical_electron_affinity": {"eV": {"ωB97M-V": 3.53, "PBE0-D3(BJ)": 3.39, "r²SCAN-D4": 3.12, "B2GP-PLYP-D3(BJ)": 3.43, "CCSD(T)": 3.6}, "agreement": "They agree on its sign, and span 0.48 eV (14% of ωB97M-V's).", "of_which_eV": {"spin–orbit": 0.26}}, "adiabatic_electron_affinity": {"eV": {"ωB97M-V": 4.15, "PBE0-D3(BJ)": 3.95, "r²SCAN-D4": 3.73, "B2GP-PLYP-D3(BJ)": 4.05, "CCSD(T)": 4.23}, "agreement": "They agree on its sign, and span 0.50 eV (12% of ωB97M-V's).", "of_which_eV": {"zero-point": 0.04, "spin–orbit": 0.07}}, "anion's_vertical_detachment_energy": {"eV": {"ωB97M-V": 5.01, "PBE0-D3(BJ)": 4.81, "r²SCAN-D4": 4.47, "B2GP-PLYP-D3(BJ)": 4.97, "CCSD(T)": 4.98}, "agreement": "They agree on its sign, and span 0.54 eV (11% of ωB97M-V's).", "of_which_eV": {"spin–orbit": 0.07}}, "the_ion's_relaxation_from_the_neutral's_structure_in_ωB97M-V_eV": -0.76, "the_extra_electron's_orbital_in_the_relaxed_anion_in_ωB97M-V": {"percent_on": {"Os 5d": 50, "F 2p": 35, "Os 6s": 9, "beyond the free atoms' filled and partly filled shells": 4}, "rms_radius_Å": 1.6, "without_that_electron_it_is_a": "quartet"}}, "breaking": {"a_threshold_is": "The least energy that an electron has to bring, for two parts at rest in their lowest forms. An ion can appear later than that, since no barrier or rate of breaking is calculated, and attachment happens only at the molecule's resonances, which aren't calculated either. A negative threshold means that the step gives out energy. To break a bond into neutrals or an ion pair, an electron usually has to excite the molecule first, which can take several eV more than the energy given. Only the breaks that are listed were calculated, and another, such as one within a ligand or the loss of H2 or HX, may need less.", "breaks": [{"parts": [{"species": "OsF4", "name": "osmium tetrafluoride", "spins": {"OsF4": "quintet", "OsF4⁺": "quartet", "OsF4⁻": "quartet"}, "in_ωB97M-V_eV": {"adiabatic ionisation energy": 11.33, "adiabatic electron affinity": 4.09}}, {"species": "F", "name": "fluorine atom", "spins": {"F": "doublet", "F⁺": "triplet", "F⁻": "singlet"}, "in_ωB97M-V_eV": {"adiabatic ionisation energy": 17.43, "adiabatic electron affinity": 3.34}}], "thresholds": [{"bond dissociation energy at 0 K": "OsF5 → OsF4 + F", "eV": {"ωB97M-V": 3.11, "PBE0-D3(BJ)": 3.11, "r²SCAN-D4": 3.5, "B2GP-PLYP-D3(BJ)": 3.14, "CCSD(T)": 3.0}, "agreement": "They agree on its sign, and span 0.50 eV (16% of ωB97M-V's).", "of_which_eV": {"zero-point": -0.07, "spin–orbit": -0.03}}, {"dissociative ionisation": "e⁻ + OsF5 → OsF4⁺ + F + 2 e⁻", "eV": {"ωB97M-V": 14.44, "PBE0-D3(BJ)": 14.24, "r²SCAN-D4": 14.25, "B2GP-PLYP-D3(BJ)": 14.27, "CCSD(T)": 14.37}, "agreement": "They agree on its sign, and span 0.20 eV (1% of ωB97M-V's).", "of_which_eV": {"zero-point": -0.04, "spin–orbit": -0.04}, "dissociation_energy_of_OsF5⁺_into_these_in_ωB97M-V_eV": 3.14}, {"dissociative ionisation": "e⁻ + OsF5 → OsF4 + F⁺ + 2 e⁻", "eV": {"ωB97M-V": 20.54, "PBE0-D3(BJ)": 20.54, "r²SCAN-D4": 21.02, "B2GP-PLYP-D3(BJ)": 20.51, "CCSD(T)": 20.33}, "agreement": "They agree on its sign, and span 0.69 eV (3% of ωB97M-V's).", "of_which_eV": {"zero-point": -0.07, "spin–orbit": -0.03}, "dissociation_energy_of_OsF5⁺_into_these_in_ωB97M-V_eV": 9.24}, {"dissociative attachment": "e⁻ + OsF5 → OsF4⁻ + F", "eV": {"ωB97M-V": -0.98, "PBE0-D3(BJ)": -0.7, "r²SCAN-D4": -0.25, "B2GP-PLYP-D3(BJ)": -0.88, "CCSD(T)": -1.04}, "agreement": "They agree on its sign, and span 0.79 eV (81% of ωB97M-V's).", "of_which_eV": {"zero-point": -0.09, "spin–orbit": 0.05}, "dissociation_energy_of_OsF5⁻_into_these_in_ωB97M-V_eV": 3.17}, {"dissociative attachment": "e⁻ + OsF5 → OsF4 + F⁻", "eV": {"ωB97M-V": -0.23, "PBE0-D3(BJ)": -0.11, "r²SCAN-D4": 0.21, "B2GP-PLYP-D3(BJ)": -0.22, "CCSD(T)": -0.34}, "agreement": "They disagree on its sign, and span 0.55 eV (239% of ωB97M-V's).", "of_which_eV": {"zero-point": -0.07, "spin–orbit": -0.03}, "dissociation_energy_of_OsF5⁻_into_these_in_ωB97M-V_eV": 3.92}, {"ion pair": "e⁻ + OsF5 → OsF4⁺ + F⁻ + e⁻", "eV": {"ωB97M-V": 11.1, "PBE0-D3(BJ)": 11.02, "r²SCAN-D4": 10.96, "B2GP-PLYP-D3(BJ)": 10.92, "CCSD(T)": 11.02}, "agreement": "They agree on its sign, and span 0.18 eV (2% of ωB97M-V's).", "of_which_eV": {"zero-point": -0.04, "spin–orbit": -0.04}}]}], "notes": ["In ωB97M-V the lowest dissociative ionisation here is e⁻ + OsF5 → OsF4⁺ + F + 2 e⁻, at 14.44 eV. It's the lowest in the other methods too.", "In ωB97M-V the lowest dissociative attachment here is e⁻ + OsF5 → OsF4⁻ + F, at -0.98 eV. It's the lowest in the other methods too."]}, "structures": [{"species": "OsF5", "spin": "quartet", "⟨S²⟩_in_ωB97M-V": 3.76, "spins_relaxed": ["doublet", "quartet"], "starts_relaxed": {"by the learned potential": 34, "by DFT": 11}, "in_ωB97X-D3(BJ)": {"parts": [{"part": "Os", "count": 1, "Hirshfeld_charge_e": 0.88, "Hirshfeld_spin": 2.13}, {"part": "F", "count": 4, "distances_Å": {"Os–F": 1.858}, "Hirshfeld_charge_e": -0.2, "Hirshfeld_spin": 0.18}, {"part": "F", "count": 1, "distances_Å": {"Os–F": 1.81}, "Hirshfeld_charge_e": -0.1, "Hirshfeld_spin": 0.15}], "angles_degrees": {"F–Os–F": [89, 97, 98, 165]}, "zero_point_energy_eV": 0.304, "harmonic_wavenumbers_cm⁻¹": "112 118 127 218 255 257 260 672 697 698 719 764", "atoms_Å": "Os 0.000 0.000 0.000; F -1.312 -1.175 -0.592; F 1.165 -0.711 -1.261; F 1.159 1.436 0.216; F -1.312 0.966 0.893; F 0.569 -0.981 1.411"}}, {"species": "OsF5⁺", "spin": "triplet", "⟨S²⟩_in_ωB97M-V": 2.01, "spins_relaxed": ["singlet", "triplet", "quintet"], "electronic_energies_of_other_low_spins_over_this_one_eV": {"singlet": {"ωB97M-V": 0.32, "PBE0-D3(BJ)": 0.31, "r²SCAN-D4": 0.3, "B2GP-PLYP-D3(BJ)": 0.31, "note": "This is a mixture of spins (⟨S²⟩ is 1.00 in ωB97M-V), so the pure singlet's gap may differ much. It's probably about twice as large."}}, "starts_relaxed": {"by the learned potential": 44, "by DFT": 18}, "in_ωB97X-D3(BJ)": {"parts": [{"part": "Os", "count": 1, "Hirshfeld_charge_e": 1.14, "Hirshfeld_spin": 1.31}, {"part": "F", "count": 3, "distances_Å": {"Os–F": 1.763}, "Hirshfeld_charge_e": 0.02, "Hirshfeld_spin": 0.06}, {"part": "F", "count": 2, "distances_Å": {"Os–F": 1.829}, "Hirshfeld_charge_e": -0.09, "Hirshfeld_spin": 0.26}], "angles_degrees": {"F–Os–F": [90, 120, 180]}, "zero_point_energy_eV": 0.346, "harmonic_wavenumbers_cm⁻¹": "170 170 242 242 243 245 256 744 772 824 833 834", "atoms_Å": "Os 0.000 0.000 0.000; F -1.233 -0.829 -0.948; F 1.308 -0.893 -0.916; F 0.656 1.538 -0.558; F -1.309 0.892 0.914; F 0.573 -0.707 1.510"}}, {"species": "OsF5⁻", "spin": "quintet", "⟨S²⟩_in_ωB97M-V": 6.01, "spins_relaxed": ["singlet", "triplet", "quintet"], "electronic_energies_of_other_low_spins_over_this_one_eV": {"triplet": {"ωB97M-V": 0.36, "PBE0-D3(BJ)": 0.48, "r²SCAN-D4": 0.53, "B2GP-PLYP-D3(BJ)": 0.43}}, "starts_relaxed": {"by the learned potential": 44, "by DFT": 21}, "in_ωB97X-D3(BJ)": {"parts": [{"part": "Os", "count": 1, "Hirshfeld_charge_e": 0.54, "Hirshfeld_spin": 3.1}, {"part": "F", "count": 4, "distances_Å": {"Os–F": 1.903}, "Hirshfeld_charge_e": -0.29, "Hirshfeld_spin": 0.15}, {"part": "F", "count": 1, "distances_Å": {"Os–F": 2.043}, "Hirshfeld_charge_e": -0.37, "Hirshfeld_spin": 0.29}], "angles_degrees": {"F–Os–F": [90, 95, 170]}, "zero_point_energy_eV": 0.267, "harmonic_wavenumbers_cm⁻¹": "136 159 160 205 237 238 246 476 575 615 615 648", "atoms_Å": "Os 0.000 0.000 0.000; F -1.317 -1.226 -0.619; F 1.293 -0.855 -1.105; F 1.241 1.402 0.340; F -1.370 1.032 0.825; F 0.463 -1.063 1.682"}}], "notes_on_the_results": {"doubts": ["CCSD(T) is unsure, since its triples move it by 0.88 eV for the vertical ionisation energy.", "The methods disagree on the spin of OsF4: the triplet is lower in r²SCAN-D4, by up to 0.07 eV. The relaxed OsF4 is taken as the quintet in every method.", "The methods disagree on the spin of OsF4⁺: the doublet is lower in ωB97M-V, by up to 0.08 eV. The relaxed OsF4⁺ is taken as the quartet in every method."]}, "run_times": ["search over shapes, conformers and spins, with the learned potential OrbMol-v2, 2 runs (5 to 6 atoms): 22 s each on 4 vCPUs (AMD EPYC).", "ωB97X-D3(BJ) relaxations of a neutral species, with its vibrations, and its single points in four functionals and with spin–orbit coupling, and its ions at that structure, its Hartree–Fock orbitals and its dipole in small fields, in PySCF (6 atoms): 1,316 s on 8 vCPUs (AMD EPYC).", "CCSD(T) in a quadruple-zeta basis, in PySCF, 6 runs (6 atoms): 1,223 to 3,323 s each on 32 vCPUs (AMD EPYC, Intel Xeon).", "search over the ions' shapes, conformers and spins, with the learned potential OrbMol-v2, 2 runs (5 to 6 atoms): 23 to 35 s each on 4 vCPUs (AMD EPYC).", "ωB97X-D3(BJ) relaxations of a cation, with its vibrations, and its single points in four functionals and with spin–orbit coupling, in PySCF (6 atoms): 1,365 s on 8 vCPUs (AMD EPYC).", "ωB97X-D3(BJ) relaxations of an anion, with its vibrations, and its single points in four functionals and with spin–orbit coupling, in PySCF (6 atoms): 1,547 s on 8 vCPUs (AMD EPYC).", "ωB97X-D3(BJ) relaxations of a neutral species, with its vibrations, and its single points in four functionals and with spin–orbit coupling, and its ions at that structure, its Hartree–Fock orbitals and its dipole in small fields, in PySCF, 2 runs (1 to 5 atoms): 14 to 2,096 s each on 4 vCPUs (AMD EPYC).", "CCSD(T) in a quadruple-zeta basis, in PySCF, 6 runs (5 atoms): 639 to 1,522 s each on 16 vCPUs (AMD EPYC).", "ωB97X-D3(BJ) relaxations of a cation, with its vibrations, and its single points in four functionals and with spin–orbit coupling, in PySCF, 2 runs (1 to 5 atoms): 10 to 1,348 s each on 4 vCPUs (AMD EPYC).", "ωB97X-D3(BJ) relaxations of an anion, with its vibrations, and its single points in four functionals and with spin–orbit coupling, in PySCF, 2 runs (1 to 5 atoms): 13 to 800 s each on 4 vCPUs (AMD EPYC).", "CCSD(T) in a quadruple-zeta basis, in PySCF, 3 runs (1 atoms): 7 to 8 s each on 4 vCPUs (AMD EPYC)."]}